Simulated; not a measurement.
{"formula": "Sr5Pd2Ag", "space_group": "I4/mcm", "property": "relaxed structure and formation energy", "method": {"name": "r²SCAN", "program": "dft", "known_error": "On alloys and other crystals with few anions or none in our tests, it missed measured formation enthalpies by 0.05 eV per atom and volumes by 1.5% on average. Its competing phases and elements may have used any of our builds. Put on one zero, their energies agreed within 0.13 meV per atom in nine of ten, but about one magnetic run in fifty ended in another state."}, "notes": ["A learned potential took the relaxation's first steps, and DFT finished it. No distortion of lower symmetry was looked for, except any that an order of spins or orbitals brings, so the crystal may be unstable against one.", "The hull is built from a list of measured and predicted phases of these elements, in the same method. Most of those were relaxed by a learned potential and then loosely by DFT, which in a few left the potential's cell as it was.", "In our tests the cohesive energies of 22 transition metals missed by 0.4 eV per atom on average, and a compound carries its elements' errors in proportion.", "The states at the Fermi level are averaged over about 0.1 eV.", "A label such as Sr1 counts that element's sites, in the structure's order.", "The formation energy is relative to fcc Sr (ferromagnetic in r²SCAN, unlike the real metal; the moments lower that metal by about 8 meV per Sr atom), fcc Pd (ferromagnetic in r²SCAN, unlike the real metal; the moments lower that metal by about 10 meV per Pd atom) and fcc Ag.", "Our list of phases has no other structure of this formula, so none was compared."], "structure": {"cell": {"a": 8.249, "c": 15.546}, "sites": [["Sr", "4c", 0, 0, 0], ["Sr", "16l", 0.1692, 0.6692, 0.1359], ["Pd", "8h", 0.3782, 0.8782, 0], ["Ag", "4a", 0, 0, 0.25]], "relaxed_in": "r²SCAN", "before_relaxation": {"source": "a calculated one from the Alexandria database", "space_group": "I4/mcm", "cell": {"a": 8.322, "c": 15.457}, "sites": [["Sr", "4c", 0, 0, 0], ["Sr", "16l", 0.1674, 0.6674, 0.1361], ["Pd", "8h", 0.3753, 0.8753, 0], ["Ag", "4a", 0, 0, 0.25]]}}, "values": {"formation_energy_eV_per_atom": -0.415, "energy_above_hull_meV_per_atom": 5, "cohesive_energy_eV_per_atom": 2.92, "band_gap_eV": 0.0, "states_at_fermi_level_per_eV_per_atom": 0.7, "unenhanced_sommerfeld_coefficient_mJ_per_K2_per_mol_of_atoms": 1.66, "density_g_per_cm3": 4.76, "volume_Å3_per_atom": 33.06, "magnetic_order": "none", "dimensions_of_bonding": 3, "is_polar": false, "nearest_neighbours_Å": {"Pd–Pd": 2.84, "Sr–Pd": 3.22, "Sr–Ag": 3.54}, "neighbours": {"Sr1": "4 Pd at 3.28 Å, 8 Sr at 3.72 Å and 2 Ag at 3.89 Å", "Sr2": "3 Pd (2 at 3.22 and 1 at 3.23 Å), 2 Ag at 3.54 Å and 4 Sr (2 at 3.72, 1 at 3.95 and 1 at 4.02 Å)", "Pd": "1 Pd at 2.84 Å and 8 Sr (4 at 3.22, 2 at 3.23 and 2 at 3.28 Å)", "Ag": "10 Sr (8 at 3.54 and 2 at 3.89 Å)"}, "lowest_mixture_of_other_formulas": [{"formula": "Sr7Pd3", "space_group": "Pnma", "share_of_atoms": 0.5, "formation_energy_eV_per_atom": -0.425, "structure_is_by_analogy": true}, {"formula": "SrAg", "space_group": "Pnma", "share_of_atoms": 0.25, "formation_energy_eV_per_atom": -0.289, "structure_is_from": "the Materials Project"}, {"formula": "Sr3Pd2", "space_group": "R-3", "share_of_atoms": 0.25, "formation_energy_eV_per_atom": -0.538, "structure_is_by_analogy": true}], "energy_above_that_mixture_meV_per_atom": 5}, "notes_on_the_results": {"notes": ["The relaxed crystal is itself among the listed phases, one from Alexandria.", "No lower state came from starting with parallel spins."]}, "run_times": {"relaxation_and_ground_state": ["The learned potential PET-MAD, first guess at the structure, which DFT may not use (16 atoms): 12 s on 4 vCPUs (Intel Xeon).", "r²SCAN single point, 4 runs (16 atoms): from 12 s (75 k-points, light settings) to 36 s (75 k-points, spin-polarised, light settings) on 4 vCPUs (AMD EPYC), summing to 1.7 min.", "r²SCAN single point (16 atoms, 200 k-points): 14 s on 16 vCPUs (AMD EPYC).", "r²SCAN relaxation (16 atoms, 75 k-points, 4 steps): 10 s on 16 vCPUs (AMD EPYC).", "r²SCAN single point with band energies (16 atoms, 5×5×5 k-mesh, bands at 61 k-points): 16 s on 16 vCPUs (AMD EPYC).", "Together these used 18 vCPU-minutes."]}}